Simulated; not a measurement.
{"formula": "Ga4SnS7", "space_group": "Pc", "property": "second-order optical susceptibility", "method": {"name": "r²SCAN perturbation theory to third order, for the electrons at low frequency with the ions held", "program": "The DFT code, with our own scripts for the figures over directions", "known_error": "In our tests on 17 crystals with gaps over 1.5 eV in r²SCAN, a main entry was typically 15% from the one measured with infrared light and at worst 3 times it, in NaNO₂, and small entries were far rougher."}, "notes": ["The response has local fields but no excitons, and keeps r²SCAN's own gap, which is about 2.7 eV on its k-mesh, though a mesh can miss the band edges.", "d is half of χ⁽²⁾, in Voigt's notation with x along a, y along b and z normal to both. Symmetry, and Kleinman's at low frequency, gives the entries that aren't listed, and all change sign in the inverted crystal.", "A powder's d is Kurtz and Perry's root mean square over orientations, which ignores phase matching. The largest d is a size, without its sign.", "Miller's ratio is the powder's d over the cube of the mean linear susceptibility.", "Where a cation has a lone pair, as Pb, Bi and Sn can, r²SCAN can greatly overstate the polar distortion, as it did in PbTiO₃ and Sn₂P₂S₆.", "The values leave out spin–orbit coupling.", "The remaining notes are on the crystal's structure and ground state.", "The gap in r²SCAN is typically 20 to 30% too narrow, by our tests."], "values": {"powder_d_pm_per_V": 7.02, "largest_d_with_pump_and_harmonic_polarised_alike_pm_per_V": 15.2, "light_polarised_for_that_d": "at θ = 4° from z and φ = 0° from x", "d_pm_per_V": {"d33": 15.0, "d32": -5.48, "d31": -5.15, "d13": 1.58, "d11": -0.47, "d12": -0.09}, "refractive_indices_for_light_polarised": {"along b": 2.285, "at θ = 65° from z and φ = 180° from x": 2.387, "at θ = 25° from z and φ = 0° from x": 2.396}, "miller_ratio_pm_per_V": 0.074}, "structure": {"cell": {"a": 7.31, "b": 6.42, "c": 12.515, "beta": 106.36}, "sites": [["Ga", "2a", 0, 0.0605, 0], ["Ga", "2a", 0.2491, 0.4251, 0.508], ["Ga", "2a", 0.3703, 0.2469, 0.2424], ["Ga", "2a", 0.5044, 0.0726, 0.0022], ["Sn", "2a", 0.8489, 0.3677, 0.1984], ["S", "2a", 0.0916, 0.0642, 0.1915], ["S", "2a", 0.2163, 0.2435, 0.9294], ["S", "2a", 0.3629, 0.4198, 0.6924], ["S", "2a", 0.4771, 0.2628, 0.4367], ["S", "2a", 0.6029, 0.0608, 0.1935], ["S", "2a", 0.7325, 0.2586, 0.9565], ["S", "2a", 0.9626, 0.2702, 0.4358]], "relaxed_in": "r²SCAN", "starting_structure": "a measured one from the Crystallography Open Database"}, "ground_state": {"method": "r²SCAN", "program": "dft", "energy_above_hull_meV_per_atom": 0, "magnetic_order": "none"}, "run_times": {"this_property": ["r²SCAN DFPT Raman tensors and χ⁽²⁾ with their ground state (24 atoms, 32 k-points, further k-points of its own for the field's response): 7.1 min on 16 vCPUs (AMD EPYC)."]}}